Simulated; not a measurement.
{"formula": "Ag2InF5", "space_group": "Cmcm", "property": "spin–orbit splittings at the band edges", "method": {"name": "r²SCAN with spin–orbit coupling", "program": "dft", "known_error": "In our tests on 11 semiconductors with no atom heavier than tellurium, r²SCAN's split-off energies were typically 5% under the measured ones (in Carrier and Wei, arXiv:cond-mat/0403409), while its gaps are usually too narrow, and its spin splittings have had only one test against measurement (Sakano et al., arXiv:1205.3005)."}, "notes": ["The bands, and so the gap, were made self-consistent with spin–orbit coupling, with no atom moved.", "The crystal has an inversion, which with time reversal keeps every level twofold, so no band's spins are split.", "Coordinates of k are in the reciprocal axes of the conventional cell.", "The remaining notes are on the crystal's structure and ground state.", "r²SCAN puts Cu's and Ag's filled d levels too high, so such a compound's gap is typically 1 to 2 eV too narrow, and can close."], "caution": "The crystal's structure or ground state is in some doubt; see the notes after the results.", "values": {"r²SCAN_gap_without_the_coupling_eV": 1.57, "r²SCAN_gap_with_the_coupling_eV": 1.53, "valence_top_at": "near k = (0.56, 0, 0)", "conduction_bottom_at": "Γ", "valence_spin_splitting_meV": 0, "valence_spin_splitting_coefficient_α_eV_Å": 0, "conduction_spin_splitting_meV": 0, "conduction_spin_splitting_coefficient_α_eV_Å": 0}, "structure": {"cell": {"a": 4.228, "b": 12.565, "c": 10.418}, "sites": [["Ag", "8f", 0, 0.1264, 0.1054], ["In", "4c", 0, 0.827, 0.25], ["F", "4c", 0, 0.3081, 0.25], ["F", "8f", 0, 0.058, 0.6122], ["F", "8f", 0, 0.2901, 0.6091]], "relaxed_in": "r²SCAN", "starting_structure": "a calculated one from the Alexandria database"}, "ground_state": {"method": "r²SCAN", "program": "dft", "energy_above_hull_meV_per_atom": 59, "magnetic_order": "none"}, "notes_on_the_results": {"notes": ["Without the coupling, neither edge is a threefold level that lies clear of the other bands, so no split-off energy is given.", "The remaining notes are on the crystal's structure and ground state.", "The crystal lies 59 meV per atom above another structure of this formula, one from Alexandria in space group Pnma."]}, "run_times": {"this_property": ["r²SCAN+SOC single point with band energies (16 atoms, 48 k-points, with a search for the band edges over many further k-points): 22 s on 16 vCPUs (AMD EPYC)."]}}